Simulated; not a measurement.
{"formula": "Li2EuGeS4", "space_group": "I-42m", "property": "relaxed structure and ground state", "method": {"name": "revPBE+D3", "program": "dft", "in_general": "The crystal is relaxed with density functional theory in a plane-wave PAW code, using revPBE+D3, with spin. That is revPBE, a GGA functional, with the D3(BJ) correction for dispersion forces. DFT starts from a learned potential's guess (PET-MAD or PET-OMat) where that lies near the starting structure, and from the starting structure too where the guess goes far. A few collinear magnetic orders are tried wherever a moment survives, and the relaxation keeps the starting symmetry unless such an order lowers it. All this is at 0 K, for perfectly ordered crystals, without zero-point energy, spin–orbit coupling or a Hubbard U."}, "notes": ["Eu's 4f electrons are in the valence. Functionals often place such levels poorly, and we haven't tested revPBE+D3 on them."], "structure": {"cell": {"a": 6.449, "c": 7.428}, "sites": [["Li", "4d", 0, 0.5, 0.25], ["Eu", "2a", 0, 0, 0], ["Ge", "2b", 0, 0, 0.5], ["S", "8i", 0.2022, 0.2022, 0.3323]], "relaxed_in": "revPBE+D3", "starting_structure": "a measured one from the Crystallography Open Database", "before_relaxation": {"space_group": "I-42m", "cell": {"a": 6.545, "c": 7.696}, "sites": [["Li", "4d", 0, 0.5, 0.25], ["Eu", "2a", 0, 0, 0], ["Ge", "2b", 0, 0, 0.5], ["S", "8i", 0.1964, 0.1964, 0.3364]]}}, "values": {"volume_Å3_per_atom": 19.31, "density_g_per_cm3": 3.94, "formation_energy_eV_per_atom": -1.357, "band_gap_eV": 0.13, "least_direct_gap_eV": 0.16, "magnetic_order": "antiferromagnetic", "net_spin_moment_μB_per_formula_unit": 0.0, "largest_atomic_spin_moment_μB": 6.78}, "measured": ["Measured at an unlisted temperature: a = 6.545 Å and c = 7.696 Å (Aitken et al., Chemistry of Materials, 2001; COD 4000111). The relaxed volume is 6.3% smaller. In the measured cell, the relaxed fractional coordinates put every atom within 0.07 Å of its measured place."], "notes_on_the_results": {"notes": ["Relaxed Li₂EuGeS₄: space group I-42m, 8 atoms in the primitive cell, 19.31 Å³ per atom, 3.94 g/cm³", "Neighbours: Li has 4 S at 2.40 Å [LiS₄, with angles of 94 and 150°]. Eu has 8 S (4 at 2.99 and 4 at 3.08 Å) [EuS₈ triangular dodecahedron]. Ge has 4 S at 2.23 Å [GeS₄ tetrahedron]. S has 1 Ge at 2.23 Å, 2 Li at 2.40 Å and 2 Eu at 2.99 and 3.08 Å. The shortest Li–Li distance is 3.71 Å, Eu–Ge 3.71 Å, Li–Eu 3.72 Å and Li–Ge 3.72 Å.", "Formation energy: −1.357 eV per atom, from bcc Li (space group Im-3m), bcc Eu (space group Im-3m, antiferromagnetic in revPBE+D3), Ge (space group Fd-3m) and orthorhombic S₈ (space group Fddd).", "Magnetism: undecided, since the lowest states are too close to rank with confidence. One has a net moment of 7.0 μB per formula unit, and the results here are for another, which is antiferromagnetic, with no net moment. Spins are opposed in half of the Eu–Eu pairs at 5.88 Å and in all at 6.45 Å. The spins form (111) layers 1.9 Å apart, two up and two down. The pairs that S bridges at over 140° are Eu–S–Eu at 5.88 Å (151°), half opposed. The moments within atomic spheres, whose radii are about 0.4 of each atom's shortest bond and so grow with it, are Eu ±6.78 μB.", "This is the lowest state found from six collinear starts. On the structure relaxed from parallel spins, rougher runs with fewer k-points give the states these energies in meV per Eu, by the share of Eu–Eu pairs that are opposed: this order (half at 5.88 Å, all at 6.45 Å and all at 7.43 Å), −0.8; half at 5.88 Å, all at 6.45 Å and none at 7.43 Å, −0.7; half at 5.88 Å, half at 6.45 Å and all at 7.43 Å, −0.7; parallel, 0; all at 5.88 Å, none at 6.45 Å and none at 7.43 Å, +0.2. With the full k-points, and relaxed only where that promised a gain, this state lies 0.8 meV per Eu below parallel spins. This order promised next to none, so its structure is the one to which the parallel start relaxed. The list leaves out further states, from +0.2 up.", "Band gap (revPBE+D3): 0.13 eV, indirect. The least direct gap is 0.16 eV. That is in the zone of the magnetic cell, which is 4 times as large as the crystal's primitive cell and folds its bands."]}, "run_times": {"this_calculation": ["The learned potential PET-OMat, first guess at the structure, which DFT may not use (8 atoms): 9 s on 4 vCPUs (Intel Xeon).", "revPBE+D3 single point, 8 runs (spin-polarised): from 6 s (8 atoms, 192 k-points, light settings) to 20 s (8 atoms, 256 k-points, light settings) on 4 vCPUs (AMD EPYC), summing to 96 s.", "revPBE+D3 single point, 5 runs (spin-polarised): from 7 s (16 atoms, 108 k-points, light settings) to 55 s (32 atoms, 144 k-points) on 16 vCPUs, summing to 1.8 min.", "revPBE+D3 relaxation (8 atoms, 5×5×5 k-mesh, spin-polarised, 6 steps): 19 s on 4 vCPUs (AMD EPYC).", "revPBE+D3 single point with band energies, 2 runs (32 atoms, 144 k-points, spin-polarised): 30 s (bands at 21 k-points) and 41 s (bands at 42 k-points) on 16 vCPUs (AMD EPYC).", "s-dftd3, D3 dispersion energies at several volumes (8 atoms): 1 s on 4 vCPUs (Intel Xeon).", "Together these used 56 vCPU-minutes."]}}